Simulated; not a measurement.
{"material": "VRh₃ on H-terminated diamond(110)", "family": "contacts to diamond", "design": {"semiconductor": "diamond", "face": "(110)", "contact": "VRh3", "termination": "H"}, "name": "VRh₃ on H-terminated diamond(110)", "semiconductor": "diamond", "semiconductor_face": "(110)", "contact": "VRh3", "contact_structure": "relaxed from COD 1523066", "contact_space_group": "Pm-3m", "spin": "none, so any magnetic order is left out", "terminating_element": "H", "segregated_element": null, "method": "Periodic cells of alternating semiconductor and contact, each with two interfaces and its own orientation of the contact, which takes the strain. The learned potential PET-MAD chose each cell's endings and arrangement. Our DFT code then relaxed all but the semiconductor's middle in r²SCAN (PAW, 480 eV). A barrier joins r²SCAN's Fermi level to the bulk's HSE06 band edges through the electrostatic potential in that middle, with spin–orbit coupling in the valence edge. It and the interface energy are means of the cell's two interfaces. The interface energy is against the bulk semiconductor and the strained contact, whose strain energy is the learned potential's, at the chemical potentials given, which are in the middle of any range that is left free, and against the pure element for any added atoms. That with no reservoir has each cell at the potentials that favour it least, of those that the two crystals allow. A relaxation has settled once its forces are under 0.12 eV/Å and the next step promises under 0.03 eV, or once they are under 0.35 eV/Å and two steps have gained under 0.03 eV.", "check_against_measurements": {"summary": "This method failed its comparison with measurements on such contacts. Against published hole barriers of 38 contacts on bare or terminated diamond, it was 0.62 eV off (root mean square), and 0.31 eV too high on average. The difference between two contacts or terminations was 0.66 eV off, which ties with the 0.67 eV of predicting none. Compounds and interface energies are unchecked. That comparison came before terminated faces were made to keep their order, and a rerun of most of those cases was no better. The calculated gap is 5.30 eV, against a measured 5.47 (as quoted by Baumann and Nemanich, Journal of Applied Physics 83, 2072, 1998). So these values are this method's, and aren't known to be a real contact's.", "properties": {}}, "notes": ["every interface is clean and at 0 K; the search lets the outer 3 to 4 Å of each crystal mix, which for a reactive metal can take up most or all of the contact, as that may be only 11 Å thick", "the search is short and can miss the lowest arrangement, and the barriers have no image lowering or band bending", "the k-mesh is shifted to leave out the zone's centre, so states at a band's very edge aren't sampled; a negative barrier means that the Fermi level lies in the band, and its size is rough", "VASP supplied the band edges' small steps from the k-mesh to the true extrema, and the spin–orbit shift", "each face has one terminating atom for each of its outer atoms, and the search favoured arrangements that keep that layer on it under the contact"], "caution": "Some of these results are doubtful; see the notes after them.", "electron_barrier_eV": 4.85, "hole_barrier_eV": 0.45, "hse06_band_gap_eV": 5.3, "interface_energy_J_per_m2": 1.38, "interface_energy_with_no_reservoir_J_per_m2": 1.71, "values_are": "means over the cells", "cells_without_a_result": 0, "barrier_standard_error_eV": 0.1, "barrier_standard_error_is": "from the 0.14 eV by which such a contact's cells usually scatter", "chemical_potentials_against_the_elements_eV": {"C": 0.0, "V": -0.83, "Rh": -0.28}, "cells": [{"contact_face": "(100)", "contact_strains_percent": [0.1, -5.7], "area_angstrom2": 53.8, "formula": "C180H24Rh44V12", "electron_barrier_eV": 4.84, "hole_barrier_eV": 0.46, "interface_energy_J_per_m2": 1.42, "rough_electron_barriers_at_the_semiconductors_upper_and_lower_faces_from_the_field_in_its_middle_eV": [4.79, 4.89], "k_mesh": [4, 4, 1], "largest_force_eV_per_angstrom": 0.304, "relaxation_settled": true, "thickest_mixed_layer_angstrom": 0.0, "contact_atoms": 56, "contact_atoms_over_3.6_angstrom_from_the_semiconductors": 54, "structure_from_the_learned_potential": {"lattice_angstrom": [[0.0, 7.121, 0.0], [-7.553, 0.0, 0.0], [3.702, -0.041, 36.048]], "species": ["V", "V", "Rh", "Rh", "Rh", "Rh", "V", "V", "Rh", "Rh", "Rh", "Rh", "Rh", "Rh", "Rh", "Rh", "H", "H", "H", "H", "H", "H", "H", "H", "H", "H", "H", "H", "C", "C", "C", "C", "C", "C", "C", "C", "C", "C", "C", "C", "C", "C", "C", "C", "C", "C", "C", "C", "C", "C", "C", "C", "C", "C", "C", "C", "C", "C", "C", "C", "C", "C", "C", "C", "C", "C", "C", "C", "C", "C", "C", "C", "C", "C", "C", "C", "C", "C", "C", "C", "C", "C", "C", "C", "C", "C", "C", "C", "C", "C", "C", "C", "C", "C", "C", "C", "C", "C", "C", "C", "C", "C", "C", "C", "C", "C", "C", "C", "C", "C", "C", "C", "C", "C", "C", "C", "C", "C", "C", "C", "C", "C", "C", "C", "C", "C", "C", "C", "C", "C", "C", "C", "C", "C", "C", "C", "C", "C", "C", "C", "C", "C", "C", "C", "C", "C", "C", "C", "C", "C", "C", "C", "C", "C", "C", "C", "C", "C", "C", "C", "C", "C", "C", "C", "C", "C", "C", "C", "C", "C", "C", "C", "C", "C", "C", "C", "C", "C", "C", "C", "C", "C", "C", "C", "C", "C", "C", "C", "C", "C", "C", "C", "C", "C", "C", "C", "C", "C", "C", "C", "C", "C", "C", "C", "C", "C", "C", "C", "H", "H", "H", "H", "H", "H", "H", "H", "H", "H", "H", "H", "Rh", "Rh", "Rh", "Rh", "Rh", "Rh", "Rh", "Rh", "V", "V", "Rh", "Rh", "Rh", "Rh", "V", "V", "Rh", "Rh", "Rh", "Rh", "Rh", "Rh", "Rh", "Rh", "Rh", "Rh", "Rh", "Rh", "V", "V", "V", "V", "Rh", "Rh", "Rh", "Rh", "Rh", "Rh", "Rh", "Rh"], "cartesian_positions_angstrom": [[-3.107, 6.362, -13.657], [-6.885, 2.802, -13.657], [-5.006, 4.59, -13.469], [-5.01, 1.017, -13.47], [-1.226, 1.028, -13.468], [-1.236, 4.578, -13.468], [-6.895, 6.353, -13.497], [-3.12, 2.793, -13.496], [-3.116, 0.581, -11.638], [-6.897, 4.141, -11.636], [-3.117, 5.021, -11.63], [-6.897, 1.462, -11.629], [-4.572, 2.801, -11.54], [-0.778, 6.361, -11.539], [-5.445, 6.364, -11.53], [-1.685, 2.801, -11.53], [-5.031, 2.995, -9.083], [-6.298, 1.462, -9.077], [0.002, 6.549, -9.074], [-2.528, 2.985, -9.08], [-5.041, 6.549, -9.078], [-1.261, 1.458, -9.07], [-1.261, 5.012, -9.078], [-3.775, 5.023, -9.077], [-2.514, 6.545, -9.065], [-6.304, 5.022, -9.073], [-3.767, 1.468, -9.07], [-7.557, 2.988, -9.072], [-5.035, 3.581, -8.149], [0.002, 0.023, -8.147], [-6.294, 0.873, -8.148], [-6.297, 4.427, -8.15], [-5.036, 0.025, -8.15], [-3.778, 4.43, -8.151], [-1.258, 0.867, -8.145], [-2.521, 3.58, -8.153], [-1.259, 4.427, -8.15], [-7.554, 3.578, -8.148], [-2.518, 0.021, -8.145], [-3.776, 0.872, -8.148], [-0.002, 6.227, -6.922], [-6.294, 1.786, -6.92], [-5.033, 2.669, -6.921], [-2.518, 2.671, -6.92], [-6.296, 5.341, -6.924], [-5.04, 6.23, -6.925], [-1.26, 1.784, -6.92], [-1.263, 5.345, -6.926], [-3.775, 1.783, -6.922], [-3.782, 5.344, -6.923], [-2.524, 6.228, -6.92], [-7.554, 2.67, -6.919], [-7.557, -0.002, -5.66], [-1.258, 4.456, -5.664], [-2.517, 3.564, -5.662], [-1.266, 0.889, -5.66], [-3.775, 4.455, -5.662], [-6.3, 0.89, -5.665], [-5.035, 3.564, -5.665], [-3.78, 0.889, -5.662], [-2.523, -0.005, -5.66], [-5.041, -0.001, -5.662], [-6.293, 4.455, -5.662], [0.001, 3.563, -5.662], [-1.254, 5.343, -4.405], [-7.548, 6.23, -4.402], [-2.519, 2.672, -4.408], [-3.772, 5.343, -4.403], [-5.038, 2.675, -4.408], [-2.514, 6.23, -4.403], [-6.294, 1.78, -4.407], [-0.0, 2.672, -4.407], [-1.26, 1.782, -4.403], [-6.292, 5.341, -4.405], [-3.779, 1.782, -4.406], [-5.033, 6.228, -4.405], [0.0, 0.0, -3.147], [-1.259, 4.451, -3.147], [0.0, 3.561, -3.147], [-1.259, 0.89, -3.147], [-5.036, 0.0, -3.147], [-6.294, 4.451, -3.147], [-5.036, 3.561, -3.147], [-6.294, 0.89, -3.147], [-2.518, 0.0, -3.147], [-3.777, 4.451, -3.147], [-2.518, 3.561, -3.147], [-3.777, 0.89, -3.147], [-6.294, 1.78, -1.888], [0.0, 6.231, -1.888], [-6.294, 5.341, -1.888], [0.0, 2.67, -1.888], [-3.777, 1.78, -1.888], [-5.036, 6.231, -1.888], [-3.777, 5.341, -1.888], [-5.036, 2.67, -1.888], [-1.259, 1.78, -1.888], [-2.518, 6.231, -1.888], [-1.259, 5.341, -1.888], [-2.518, 2.67, -1.888], [-5.036, 3.561, -0.629], [-6.294, 0.89, -0.629], [-5.036, 0.0, -0.629], [-6.294, 4.451, -0.629], [-2.518, 3.561, -0.629], [-3.777, 0.89, -0.629], [-2.518, 0.0, -0.629], [-3.777, 4.451, -0.629], [0.0, 3.561, -0.629], [-1.259, 0.89, -0.629], [0.0, 0.0, -0.629], [-1.259, 4.451, -0.629], [-3.777, 5.341, 0.629], [-5.036, 2.67, 0.629], [-3.777, 1.78, 0.629], [-5.036, 6.231, 0.629], [-1.259, 5.341, 0.629], [-2.518, 2.67, 0.629], [-1.259, 1.78, 0.629], [-2.518, 6.231, 0.629], [-6.294, 5.341, 0.629], [-7.553, 2.67, 0.629], [-6.294, 1.78, 0.629], [-7.553, 6.231, 0.629], [-2.518, 0.0, 1.888], [-3.777, 4.451, 1.888], [-2.518, 3.561, 1.888], [-3.777, 0.89, 1.888], [0.0, 0.0, 1.888], [-1.259, 4.451, 1.888], [0.0, 3.561, 1.888], [-1.259, 0.89, 1.888], [-5.036, 0.0, 1.888], [-6.294, 4.451, 1.888], [-5.036, 3.561, 1.888], [-6.294, 0.89, 1.888], [-1.259, 1.78, 3.147], [-2.518, 6.231, 3.147], [-1.259, 5.341, 3.147], [-2.518, 2.67, 3.147], [-6.294, 1.78, 3.147], [-7.553, 6.231, 3.147], [-6.294, 5.341, 3.147], [-7.553, 2.67, 3.147], [-3.777, 1.78, 3.147], [-5.036, 6.231, 3.147], [-3.777, 5.341, 3.147], [-5.036, 2.67, 3.147], [-1.26, 0.888, 4.403], [-3.778, 0.891, 4.404], [-2.52, -0.0, 4.406], [-5.033, 3.562, 4.404], [-5.038, 0.001, 4.406], [-6.296, 0.892, 4.407], [-7.552, 3.56, 4.404], [-7.554, -0.001, 4.405], [-1.256, 4.452, 4.406], [-2.515, 3.561, 4.406], [-6.294, 4.451, 4.407], [-3.774, 4.451, 4.405], [-6.296, 1.783, 5.662], [-5.034, 6.234, 5.665], [-2.516, 6.234, 5.664], [-1.261, 1.78, 5.658], [-3.778, 1.78, 5.662], [-1.257, 5.343, 5.661], [0.004, 6.235, 5.665], [-6.292, 5.341, 5.664], [-2.519, 2.671, 5.663], [-7.555, 2.672, 5.662], [-3.774, 5.342, 5.66], [-5.037, 2.672, 5.662], [-7.555, 3.564, 6.919], [-2.52, 3.564, 6.918], [-1.261, 4.456, 6.919], [-6.292, 0.897, 6.92], [0.003, 0.002, 6.922], [-5.039, 3.563, 6.92], [-1.257, 0.896, 6.919], [-3.771, 0.896, 6.923], [-3.78, 4.456, 6.919], [-2.514, 0.0, 6.92], [-5.032, 7.126, 6.921], [-6.297, 4.455, 6.921], [-6.295, 1.787, 8.182], [-2.515, 2.67, 8.177], [-1.261, 5.347, 8.179], [-7.555, 6.229, 8.178], [-1.255, 1.79, 8.179], [-7.55, 2.671, 8.179], [-3.772, 1.788, 8.182], [-6.295, 5.347, 8.18], [-2.521, 6.23, 8.18], [-5.034, 2.666, 8.181], [-3.778, 5.343, 8.181], [-5.035, 6.23, 8.179], [-7.553, 0.021, 9.405], [-1.258, 0.873, 9.406], [-1.257, 4.431, 9.403], [-6.296, 0.875, 9.409], [-2.519, 0.023, 9.409], [-3.771, 4.431, 9.409], [-5.033, 3.584, 9.409], [-6.295, 4.434, 9.408], [-2.513, 3.582, 9.403], [-7.554, 3.582, 9.407], [-3.78, 0.874, 9.409], [-5.038, 0.025, 9.404], [-6.294, 1.474, 10.33], [-7.553, 6.556, 10.332], [-2.514, 2.984, 10.322], [-1.252, 1.467, 10.329], [-3.775, 5.018, 10.336], [-1.259, 5.014, 10.333], [-3.776, 1.468, 10.336], [-7.556, 2.986, 10.332], [-6.29, 5.028, 10.333], [-2.512, 6.552, 10.339], [-5.03, 2.983, 10.334], [-5.034, 6.557, 10.335], [-1.756, 6.322, 12.799], [-5.516, 2.762, 12.8], [-4.64, 6.325, 12.804], [-0.85, 2.761, 12.806], [-3.188, 1.421, 12.898], [-6.967, 4.98, 12.899], [-3.188, 4.102, 12.907], [-6.969, 0.539, 12.908], [-6.968, 2.753, 14.76], [-3.193, 6.314, 14.76], [-1.299, 4.547, 14.737], [-1.308, 0.976, 14.737], [-5.082, 4.538, 14.737], [-5.078, 0.986, 14.738], [-3.184, 2.759, 14.923], [-6.961, 6.32, 14.924], [-1.346, 2.76, 16.706], [-5.03, 2.761, 16.716], [-1.254, 6.321, 16.716], [-5.122, 6.321, 16.707], [-6.964, 4.483, 16.737], [-3.188, 4.598, 16.735], [-6.964, 1.037, 16.735], [-3.188, 0.922, 16.737], [-1.303, 4.536, 18.659], [-5.077, 4.545, 18.659], [-1.3, 0.985, 18.658], [-5.08, 0.975, 18.659], [-6.956, 2.76, 18.658], [-3.192, 2.757, 18.655], [-6.969, 6.317, 18.655], [-3.179, 6.321, 18.658], [-1.342, 2.761, 20.611], [-5.034, 2.761, 20.603], [-1.258, 6.321, 20.602], [-5.119, 6.321, 20.611], [-6.965, 4.487, 20.58], [-3.188, 4.594, 20.582], [-6.965, 1.034, 20.582], [-3.188, 0.927, 20.58]]}, "structure_relaxed_in_r2scan": {"lattice_angstrom": [[0.0, 7.121, 0.0], [-7.553, 0.0, 0.0], [3.704, -0.002, 36.228]], "species": ["V", "V", "Rh", "Rh", "Rh", "Rh", "V", "V", "Rh", "Rh", "Rh", "Rh", "Rh", "Rh", "Rh", "Rh", "H", "H", "H", "H", "H", "H", "H", "H", "H", "H", "H", "H", "C", "C", "C", "C", "C", "C", "C", "C", "C", "C", "C", "C", "C", "C", "C", "C", "C", "C", "C", "C", "C", "C", "C", "C", "C", "C", "C", "C", "C", "C", "C", "C", "C", "C", "C", "C", "C", "C", "C", "C", "C", "C", "C", "C", "C", "C", "C", "C", "C", "C", "C", "C", "C", "C", "C", "C", "C", "C", "C", "C", "C", "C", "C", "C", "C", "C", "C", "C", "C", "C", "C", "C", "C", "C", "C", "C", "C", "C", "C", "C", "C", "C", "C", "C", "C", "C", "C", "C", "C", "C", "C", "C", "C", "C", "C", "C", "C", "C", "C", "C", "C", "C", "C", "C", "C", "C", "C", "C", "C", "C", "C", "C", "C", "C", "C", "C", "C", "C", "C", "C", "C", "C", "C", "C", "C", "C", "C", "C", "C", "C", "C", "C", "C", "C", "C", "C", "C", "C", "C", "C", "C", "C", "C", "C", "C", "C", "C", "C", "C", "C", "C", "C", "C", "C", "C", "C", "C", "C", "C", "C", "C", "C", "C", "C", "C", "C", "C", "C", "C", "C", "C", "C", "C", "C", "C", "C", "C", "C", "C", "C", "H", "H", "H", "H", "H", "H", "H", "H", "H", "H", "H", "H", "Rh", "Rh", "Rh", "Rh", "Rh", "Rh", "Rh", "Rh", "V", "V", "Rh", "Rh", "Rh", "Rh", "V", "V", "Rh", "Rh", "Rh", "Rh", "Rh", "Rh", "Rh", "Rh", "Rh", "Rh", "Rh", "Rh", "V", "V", "V", "V", "Rh", "Rh", "Rh", "Rh", "Rh", "Rh", "Rh", "Rh"], "cartesian_positions_angstrom": [[-3.108, 6.294, -13.742], [-6.885, 2.733, -13.742], [-5.003, 4.523, -13.562], [-5.007, 0.95, -13.562], [-1.224, 0.962, -13.563], [-1.232, 4.511, -13.563], [-6.893, 6.292, -13.608], [-3.118, 2.731, -13.608], [-3.118, 0.502, -11.712], [-6.895, 4.063, -11.711], [-3.118, 4.961, -11.703], [-6.894, 1.401, -11.703], [-4.543, 2.732, -11.637], [-0.762, 6.291, -11.637], [-5.47, 6.293, -11.63], [-1.697, 2.73, -11.632], [-5.033, 2.994, -9.089], [-6.3, 1.453, -9.083], [-0.005, 6.557, -9.08], [-2.52, 2.992, -9.08], [-5.041, 6.547, -9.089], [-1.263, 1.461, -9.076], [-1.259, 5.018, -9.078], [-3.774, 5.023, -9.085], [-2.518, 6.553, -9.073], [-6.296, 5.019, -9.085], [-3.778, 1.458, -9.075], [-7.555, 2.997, -9.084], [-5.033, 3.581, -8.16], [-0.007, 0.023, -8.152], [-6.297, 0.866, -8.155], [-6.293, 4.43, -8.161], [-5.039, 0.016, -8.162], [-3.776, 4.432, -8.159], [-1.264, 0.876, -8.151], [-2.518, 3.581, -8.153], [-1.26, 4.434, -8.152], [-7.554, 3.584, -8.158], [-2.52, 0.02, -8.148], [-3.78, 0.868, -8.151], [0.007, 6.231, -6.924], [-6.298, 1.781, -6.928], [-5.042, 2.668, -6.933], [-2.52, 2.666, -6.926], [-6.292, 5.34, -6.932], [-5.038, 6.23, -6.931], [-1.255, 1.787, -6.921], [-1.254, 5.348, -6.924], [-3.782, 1.785, -6.926], [-3.781, 5.345, -6.931], [-2.52, 6.225, -6.922], [-7.55, 2.674, -6.929], [-7.545, 0.002, -5.662], [-1.258, 4.452, -5.664], [-2.517, 3.559, -5.663], [-1.252, 0.891, -5.66], [-3.776, 4.451, -5.67], [-6.284, 0.889, -5.667], [-5.035, 3.559, -5.67], [-3.768, 0.889, -5.667], [-2.509, 0.001, -5.664], [-5.027, -0.001, -5.668], [-6.291, 4.455, -5.666], [0.004, 3.562, -5.664], [-1.262, 5.342, -4.406], [-7.554, 6.23, -4.406], [-2.516, 2.67, -4.405], [-3.776, 5.337, -4.409], [-5.032, 2.672, -4.408], [-2.521, 6.232, -4.407], [-6.291, 1.779, -4.409], [0.003, 2.671, -4.406], [-1.256, 1.782, -4.404], [-6.293, 5.343, -4.405], [-3.774, 1.778, -4.409], [-5.032, 6.232, -4.409], [0.0, 0.0, -3.147], [-1.259, 4.451, -3.147], [0.0, 3.561, -3.147], [-1.259, 0.89, -3.147], [-5.036, 0.0, -3.147], [-6.294, 4.451, -3.147], [-5.036, 3.561, -3.147], [-6.294, 0.89, -3.147], [-2.518, 0.0, -3.147], [-3.777, 4.451, -3.147], [-2.518, 3.561, -3.147], [-3.777, 0.89, -3.147], [-6.294, 1.78, -1.888], [0.0, 6.231, -1.888], [-6.294, 5.341, -1.888], [0.0, 2.67, -1.888], [-3.777, 1.78, -1.888], [-5.036, 6.231, -1.888], [-3.777, 5.341, -1.888], [-5.036, 2.67, -1.888], [-1.259, 1.78, -1.888], [-2.518, 6.231, -1.888], [-1.259, 5.341, -1.888], [-2.518, 2.67, -1.888], [-5.036, 3.561, -0.629], [-6.294, 0.89, -0.629], [-5.036, 0.0, -0.629], [-6.294, 4.451, -0.629], [-2.518, 3.561, -0.629], [-3.777, 0.89, -0.629], [-2.518, 0.0, -0.629], [-3.777, 4.451, -0.629], [0.0, 3.561, -0.629], [-1.259, 0.89, -0.629], [0.0, 0.0, -0.629], [-1.259, 4.451, -0.629], [-3.777, 5.341, 0.629], [-5.036, 2.67, 0.629], [-3.777, 1.78, 0.629], [-5.036, 6.231, 0.629], [-1.259, 5.341, 0.629], [-2.518, 2.67, 0.629], [-1.259, 1.78, 0.629], [-2.518, 6.231, 0.629], [-6.294, 5.341, 0.629], [-7.553, 2.67, 0.629], [-6.294, 1.78, 0.629], [-7.553, 6.231, 0.629], [-2.518, 0.0, 1.888], [-3.777, 4.451, 1.888], [-2.518, 3.561, 1.888], [-3.777, 0.89, 1.888], [0.0, 0.0, 1.888], [-1.259, 4.451, 1.888], [0.0, 3.561, 1.888], [-1.259, 0.89, 1.888], [-5.036, 0.0, 1.888], [-6.294, 4.451, 1.888], [-5.036, 3.561, 1.888], [-6.294, 0.89, 1.888], [-1.259, 1.78, 3.147], [-2.518, 6.231, 3.147], [-1.259, 5.341, 3.147], [-2.518, 2.67, 3.147], [-6.294, 1.78, 3.147], [-7.553, 6.231, 3.147], [-6.294, 5.341, 3.147], [-7.553, 2.67, 3.147], [-3.777, 1.78, 3.147], [-5.036, 6.231, 3.147], [-3.777, 5.341, 3.147], [-5.036, 2.67, 3.147], [-1.256, 0.889, 4.404], [-3.776, 0.891, 4.406], [-2.517, 0.003, 4.404], [-5.035, 3.561, 4.405], [-5.035, 0.002, 4.405], [-6.296, 0.888, 4.403], [-7.554, 3.557, 4.409], [-7.553, -0.004, 4.409], [-1.258, 4.449, 4.405], [-2.518, 3.561, 4.405], [-6.296, 4.448, 4.404], [-3.777, 4.451, 4.406], [-6.29, 1.778, 5.661], [-5.038, 6.233, 5.663], [-2.519, 6.23, 5.659], [-1.26, 1.779, 5.662], [-3.776, 1.78, 5.665], [-1.26, 5.339, 5.664], [0.001, 6.227, 5.667], [-6.293, 5.338, 5.662], [-2.517, 2.671, 5.663], [-7.551, 2.664, 5.666], [-3.779, 5.342, 5.664], [-5.034, 2.671, 5.663], [-7.55, 3.56, 6.92], [-2.518, 3.562, 6.92], [-1.256, 4.451, 6.923], [-6.299, 0.892, 6.921], [-0.002, -0.004, 6.925], [-5.033, 3.562, 6.921], [-1.258, 0.892, 6.921], [-3.776, 0.889, 6.922], [-3.775, 4.454, 6.923], [-2.516, -0.001, 6.917], [-5.039, 7.123, 6.92], [-6.292, 4.453, 6.923], [-6.296, 1.782, 8.186], [-2.517, 2.665, 8.18], [-1.261, 5.345, 8.184], [-7.551, 6.223, 8.185], [-1.259, 1.78, 8.187], [-7.555, 2.664, 8.181], [-3.778, 1.785, 8.183], [-6.29, 5.342, 8.188], [-2.517, 6.234, 8.183], [-5.038, 2.666, 8.183], [-3.775, 5.349, 8.183], [-5.034, 6.232, 8.185], [-7.552, 0.016, 9.412], [-1.254, 0.874, 9.42], [-1.26, 4.43, 9.41], [-6.297, 0.874, 9.418], [-2.512, 0.02, 9.415], [-3.776, 4.429, 9.406], [-5.036, 3.576, 9.415], [-6.298, 4.426, 9.415], [-2.517, 3.577, 9.408], [-7.558, 3.574, 9.41], [-3.775, 0.868, 9.41], [-5.038, 0.023, 9.415], [-6.296, 1.466, 10.342], [-7.554, 6.552, 10.34], [-2.515, 2.989, 10.334], [-1.254, 1.461, 10.345], [-3.777, 5.018, 10.332], [-1.259, 5.018, 10.335], [-3.773, 1.455, 10.338], [-7.557, 2.987, 10.338], [-6.298, 5.017, 10.341], [-2.508, 6.555, 10.345], [-5.039, 2.987, 10.345], [-5.037, 6.558, 10.346], [-1.77, 6.287, 12.878], [-5.541, 2.728, 12.878], [-4.615, 6.289, 12.883], [-0.835, 2.726, 12.885], [-3.19, 1.397, 12.951], [-6.966, 4.957, 12.951], [-3.19, 4.059, 12.959], [-6.967, 0.498, 12.959], [-6.967, 2.729, 14.853], [-3.191, 6.29, 14.853], [-1.296, 4.52, 14.81], [-1.304, 0.947, 14.81], [-5.078, 4.508, 14.81], [-5.075, 0.959, 14.81], [-3.182, 2.73, 14.989], [-6.959, 6.29, 14.989], [-1.336, 2.732, 16.777], [-5.037, 2.732, 16.785], [-1.26, 6.293, 16.786], [-5.113, 6.293, 16.776], [-6.963, 4.465, 16.817], [-3.186, 4.559, 16.815], [-6.963, 0.998, 16.815], [-3.187, 0.904, 16.817], [-1.299, 4.508, 18.738], [-5.073, 4.516, 18.738], [-1.297, 0.956, 18.738], [-5.076, 0.947, 18.738], [-6.955, 2.732, 18.738], [-3.191, 2.731, 18.736], [-6.968, 6.291, 18.736], [-3.178, 6.293, 18.738], [-1.334, 2.732, 20.699], [-5.038, 2.732, 20.69], [-1.262, 6.293, 20.69], [-5.111, 6.293, 20.698], [-6.964, 4.467, 20.657], [-3.187, 4.558, 20.66], [-6.963, 0.997, 20.66], [-3.186, 0.906, 20.657]]}}, {"contact_face": "(100)", "contact_strains_percent": [0.1, -5.7], "area_angstrom2": 53.8, "formula": "C180H24Rh44V12", "electron_barrier_eV": 4.85, "hole_barrier_eV": 0.44, "interface_energy_J_per_m2": 1.34, "k_mesh": [6, 4, 1], "largest_force_eV_per_angstrom": 0.18, "relaxation_settled": true, "thickest_mixed_layer_angstrom": 0.0, "contact_atoms": 56, "contact_atoms_over_3.6_angstrom_from_the_semiconductors": 50, "structure_from_the_learned_potential": {"lattice_angstrom": [[5.035, 0.0, 0.0], [0.0, 10.682, 0.0], [0.875, 2.401, 36.151]], "species": ["Rh", "Rh", "Rh", "Rh", "V", "V", "V", "V", "Rh", "Rh", "Rh", "Rh", "Rh", "Rh", "Rh", "Rh", "H", "H", "H", "H", "H", "H", "H", "H", "H", "H", "H", "H", "C", "C", "C", "C", "C", "C", "C", "C", "C", "C", "C", "C", "C", "C", "C", "C", "C", "C", "C", "C", "C", "C", "C", "C", "C", "C", "C", "C", "C", "C", "C", "C", "C", "C", "C", "C", "C", "C", "C", "C", "C", "C", "C", "C", "C", "C", "C", "C", "C", "C", "C", "C", "C", "C", "C", "C", "C", "C", "C", "C", "C", "C", "C", "C", "C", "C", "C", "C", "C", "C", "C", "C", "C", "C", "C", "C", "C", "C", "C", "C", "C", "C", "C", "C", "C", "C", "C", "C", "C", "C", "C", "C", "C", "C", "C", "C", "C", "C", "C", "C", "C", "C", "C", "C", "C", "C", "C", "C", "C", "C", "C", "C", "C", "C", "C", "C", "C", "C", "C", "C", "C", "C", "C", "C", "C", "C", "C", "C", "C", "C", "C", "C", "C", "C", "C", "C", "C", "C", "C", "C", "C", "C", "C", "C", "C", "C", "C", "C", "C", "C", "C", "C", "C", "C", "C", "C", "C", "C", "C", "C", "C", "C", "C", "C", "C", "C", "C", "C", "C", "C", "C", "C", "C", "C", "C", "C", "C", "C", "C", "C", "H", "H", "H", "H", "H", "H", "H", "H", "H", "H", "H", "H", "Rh", "Rh", "Rh", "Rh", "Rh", "Rh", "Rh", "Rh", "V", "V", "V", "V", "Rh", "Rh", "Rh", "Rh", "Rh", "Rh", "Rh", "Rh", "Rh", "Rh", "Rh", "Rh", "V", "V", "V", "V", "Rh", "Rh", "Rh", "Rh", "Rh", "Rh", "Rh", "Rh", "Rh", "Rh", "Rh", "Rh"], "cartesian_positions_angstrom": [[1.915, 2.681, -14.85], [4.418, 5.348, -14.85], [4.412, 0.012, -14.841], [1.92, 8.018, -14.842], [1.89, 0.009, -14.802], [4.445, 8.021, -14.799], [4.439, 2.68, -14.795], [1.897, 5.352, -14.796], [0.651, 4.014, -12.956], [0.659, 1.343, -12.95], [0.643, 6.684, -12.95], [0.651, 9.355, -12.948], [3.291, 2.669, -12.747], [3.047, 5.352, -12.746], [3.035, -0.005, -12.738], [3.3, 8.027, -12.737], [3.789, 8.324, -10.345], [1.271, 1.215, -10.343], [0.01, 6.798, -10.34], [1.262, 8.325, -10.337], [0.013, 10.373, -10.332], [2.52, 10.367, -10.344], [3.792, 4.758, -10.333], [1.271, 4.765, -10.332], [2.524, 6.807, -10.328], [3.798, 1.208, -10.333], [2.516, 3.256, -10.333], [-0.003, 3.25, -10.332], [1.262, 8.922, -9.417], [0.003, 9.776, -9.412], [3.779, 8.923, -9.416], [0.007, 6.212, -9.412], [2.52, 9.773, -9.413], [1.267, 1.801, -9.414], [2.525, 6.209, -9.409], [1.265, 5.36, -9.41], [3.785, 5.358, -9.412], [2.524, 2.656, -9.413], [0.01, 2.657, -9.409], [3.786, 1.805, -9.412], [0.001, 0.01, -8.188], [3.778, 8.01, -8.187], [0.004, 7.131, -8.188], [1.264, 8.012, -8.187], [2.52, 0.009, -8.189], [2.521, 7.126, -8.185], [1.261, 0.89, -8.185], [3.788, 4.448, -8.182], [1.272, 4.45, -8.181], [2.529, 3.563, -8.183], [3.778, 0.893, -8.183], [0.013, 3.566, -8.178], [0.006, 9.803, -6.926], [2.525, 9.798, -6.928], [3.785, 8.906, -6.927], [2.519, 2.677, -6.922], [1.263, 8.907, -6.927], [2.52, 6.237, -6.923], [1.261, 5.344, -6.922], [0.0, 6.237, -6.928], [1.262, 1.782, -6.924], [0.002, 2.672, -6.921], [3.778, 5.342, -6.923], [3.777, 1.784, -6.922], [3.781, 8.016, -5.669], [2.523, 10.688, -5.668], [3.778, 4.453, -5.665], [1.267, 8.018, -5.669], [1.257, 4.453, -5.664], [-0.001, 3.557, -5.661], [2.523, 7.124, -5.667], [0.004, 0.006, -5.666], [1.263, 0.898, -5.663], [3.782, 0.899, -5.662], [0.007, 7.125, -5.667], [2.518, 3.562, -5.662], [3.777, 8.904, -4.407], [3.778, 5.344, -4.406], [1.262, 5.342, -4.405], [3.778, 1.785, -4.402], [2.518, 9.796, -4.411], [0.0, 9.796, -4.411], [1.26, 1.783, -4.402], [1.258, 8.904, -4.407], [2.519, 2.671, -4.406], [0.003, 6.234, -4.409], [2.518, 6.235, -4.411], [0.002, 2.671, -4.403], [0.0, 7.121, -3.147], [3.777, 4.451, -3.147], [0.0, 0.0, -3.147], [3.777, 8.011, -3.147], [0.0, 3.561, -3.147], [3.777, 0.89, -3.147], [2.518, 7.121, -3.147], [1.259, 4.451, -3.147], [2.518, 0.0, -3.147], [1.259, 8.011, -3.147], [2.518, 3.561, -3.147], [1.259, 0.89, -3.147], [1.259, 8.902, -1.888], [0.0, 6.231, -1.888], [1.259, 1.78, -1.888], [0.0, 9.792, -1.888], [1.259, 5.341, -1.888], [0.0, 2.67, -1.888], [3.777, 8.902, -1.888], [2.518, 6.231, -1.888], [3.777, 1.78, -1.888], [2.518, 9.792, -1.888], [3.777, 5.341, -1.888], [2.518, 2.67, -1.888], [2.518, 0.0, -0.629], [1.259, 8.011, -0.629], [2.518, 3.561, -0.629], [1.259, 0.89, -0.629], [2.518, 7.121, -0.629], [1.259, 4.451, -0.629], [0.0, 0.0, -0.629], [3.777, 8.011, -0.629], [0.0, 3.561, -0.629], [3.777, 0.89, -0.629], [0.0, 7.121, -0.629], [3.777, 4.451, -0.629], [3.777, 1.78, 0.629], [2.518, 9.792, 0.629], [3.777, 5.341, 0.629], [2.518, 2.67, 0.629], [3.777, 8.902, 0.629], [2.518, 6.231, 0.629], [1.259, 1.78, 0.629], [0.0, 9.792, 0.629], [1.259, 5.341, 0.629], [0.0, 2.67, 0.629], [1.259, 8.902, 0.629], [0.0, 6.231, 0.629], [0.0, 3.561, 1.888], [3.777, 0.89, 1.888], [0.0, 7.121, 1.888], [3.777, 4.451, 1.888], [0.0, 0.0, 1.888], [3.777, 8.011, 1.888], [2.518, 3.561, 1.888], [1.259, 0.89, 1.888], [2.518, 7.121, 1.888], [1.259, 4.451, 1.888], [2.518, 0.0, 1.888], [1.259, 8.011, 1.888], [1.259, 5.341, 3.147], [0.0, 2.67, 3.147], [1.259, 8.902, 3.147], [0.0, 6.231, 3.147], [1.259, 1.78, 3.147], [0.0, 9.792, 3.147], [3.777, 5.341, 3.147], [2.518, 2.67, 3.147], [3.777, 8.902, 3.147], [2.518, 6.231, 3.147], [3.777, 1.78, 3.147], [2.518, 9.792, 3.147], [2.518, 0.004, 4.406], [5.035, 7.123, 4.404], [0.001, 3.561, 4.405], [1.26, 8.01, 4.407], [2.518, 3.56, 4.405], [3.776, 8.01, 4.402], [1.257, 0.89, 4.405], [3.776, 4.448, 4.407], [2.518, 7.121, 4.406], [5.035, 0.001, 4.405], [3.778, 0.891, 4.404], [1.261, 4.447, 4.408], [-0.002, 2.671, 5.663], [5.033, 6.231, 5.66], [1.26, 8.901, 5.664], [2.518, 9.792, 5.661], [2.515, 2.671, 5.661], [2.519, 6.23, 5.661], [1.256, 1.779, 5.661], [0.002, 9.792, 5.662], [3.777, 8.9, 5.658], [3.774, 1.78, 5.663], [3.776, 5.338, 5.663], [1.258, 5.342, 5.662], [-0.003, 3.563, 6.922], [0.0, 7.121, 6.92], [1.26, 8.007, 6.918], [2.518, 7.12, 6.921], [3.778, 4.449, 6.924], [3.777, 8.007, 6.919], [0.002, 0.002, 6.922], [1.257, 4.448, 6.924], [1.261, 0.886, 6.919], [3.777, 0.886, 6.921], [2.519, 10.681, 6.922], [2.519, 3.565, 6.92], [-0.0, 6.215, 8.154], [1.258, 5.36, 8.157], [1.258, 1.798, 8.149], [-0.0, 9.772, 8.15], [0.0, 2.653, 8.151], [3.776, 8.917, 8.152], [2.519, 2.646, 8.148], [3.778, 5.358, 8.152], [2.519, 6.211, 8.151], [2.515, 9.772, 8.153], [1.258, 8.917, 8.15], [3.78, 1.796, 8.152], [-0.007, 6.806, 9.078], [0.0, 10.366, 9.074], [1.257, 1.206, 9.074], [2.526, 3.238, 9.073], [2.515, 6.805, 9.075], [5.038, 3.244, 9.076], [1.268, 8.328, 9.079], [2.519, 10.361, 9.08], [3.772, 4.771, 9.08], [3.786, 8.323, 9.075], [1.243, 4.768, 9.092], [3.775, 1.211, 9.085], [1.408, 5.078, 11.488], [1.65, 7.75, 11.493], [1.392, 10.414, 11.494], [1.661, 2.406, 11.499], [4.044, 1.076, 11.702], [4.039, 9.082, 11.705], [4.052, 6.415, 11.708], [4.048, 3.749, 11.709], [0.259, 5.081, 13.544], [0.25, 10.424, 13.546], [2.794, 2.41, 13.55], [2.799, 7.748, 13.55], [2.773, 10.421, 13.597], [0.277, 7.754, 13.599], [0.273, 2.408, 13.599], [2.777, 5.081, 13.599], [4.041, 9.086, 15.527], [1.525, 6.416, 15.527], [4.043, 3.744, 15.529], [1.523, 1.074, 15.528], [4.044, 6.415, 15.528], [1.525, 3.744, 15.527], [4.041, 1.073, 15.53], [1.524, 9.086, 15.528], [2.784, 7.751, 17.449], [0.266, 5.081, 17.45], [2.784, 2.412, 17.449], [0.265, 10.421, 17.449], [0.265, 7.752, 17.452], [2.783, 5.08, 17.452], [0.265, 2.408, 17.454], [2.782, 10.423, 17.454], [4.042, 9.086, 19.376], [1.523, 6.415, 19.373], [4.04, 3.744, 19.376], [1.523, 1.074, 19.382], [4.042, 6.415, 19.375], [1.523, 3.744, 19.376], [4.041, 1.075, 19.379], [1.524, 9.085, 19.377]]}, "structure_relaxed_in_r2scan": {"lattice_angstrom": [[5.035, 0.0, 0.0], [0.0, 10.682, 0.0], [0.874, 2.406, 36.302]], "species": ["Rh", "Rh", "Rh", "Rh", "V", "V", "V", "V", "Rh", "Rh", "Rh", "Rh", "Rh", "Rh", "Rh", "Rh", "H", "H", "H", "H", "H", "H", "H", "H", "H", "H", "H", "H", "C", "C", "C", "C", "C", "C", "C", "C", "C", "C", "C", "C", "C", "C", "C", "C", "C", "C", "C", "C", "C", "C", "C", "C", "C", "C", "C", "C", "C", "C", "C", "C", "C", "C", "C", "C", "C", "C", "C", "C", "C", "C", "C", "C", "C", "C", "C", "C", "C", "C", "C", "C", "C", "C", "C", "C", "C", "C", "C", "C", "C", "C", "C", "C", "C", "C", "C", "C", "C", "C", "C", "C", "C", "C", "C", "C", "C", "C", "C", "C", "C", "C", "C", "C", "C", "C", "C", "C", "C", "C", "C", "C", "C", "C", "C", "C", "C", "C", "C", "C", "C", "C", "C", "C", "C", "C", "C", "C", "C", "C", "C", "C", "C", "C", "C", "C", "C", "C", "C", "C", "C", "C", "C", "C", "C", "C", "C", "C", "C", "C", "C", "C", "C", "C", "C", "C", "C", "C", "C", "C", "C", "C", "C", "C", "C", "C", "C", "C", "C", "C", "C", "C", "C", "C", "C", "C", "C", "C", "C", "C", "C", "C", "C", "C", "C", "C", "C", "C", "C", "C", "C", "C", "C", "C", "C", "C", "C", "C", "C", "C", "H", "H", "H", "H", "H", "H", "H", "H", "H", "H", "H", "H", "Rh", "Rh", "Rh", "Rh", "Rh", "Rh", "Rh", "Rh", "V", "V", "V", "V", "Rh", "Rh", "Rh", "Rh", "Rh", "Rh", "Rh", "Rh", "Rh", "Rh", "Rh", "Rh", "V", "V", "V", "V", "Rh", "Rh", "Rh", "Rh", "Rh", "Rh", "Rh", "Rh", "Rh", "Rh", "Rh", "Rh"], "cartesian_positions_angstrom": [[1.892, 2.677, -14.918], [4.44, 5.346, -14.918], [4.438, 0.008, -14.916], [1.894, 8.016, -14.916], [1.925, 0.007, -14.901], [4.407, 8.018, -14.901], [4.406, 2.677, -14.9], [1.926, 5.347, -14.9], [0.649, 4.012, -13.029], [0.65, 1.34, -13.03], [0.647, 6.684, -13.03], [0.648, 9.353, -13.033], [3.28, 2.677, -12.853], [3.052, 5.347, -12.852], [3.053, 0.004, -12.846], [3.279, 8.02, -12.846], [3.782, 8.333, -10.346], [1.262, 1.21, -10.35], [0.004, 6.802, -10.346], [1.26, 8.336, -10.343], [0.002, 10.365, -10.346], [2.518, 10.364, -10.347], [3.781, 4.771, -10.344], [1.264, 4.774, -10.34], [2.517, 6.802, -10.338], [3.784, 1.209, -10.341], [2.518, 3.239, -10.342], [0.001, 3.235, -10.34], [1.26, 8.923, -9.417], [0.002, 9.777, -9.42], [3.779, 8.924, -9.415], [0.003, 6.215, -9.418], [2.52, 9.773, -9.417], [1.262, 1.797, -9.422], [2.52, 6.213, -9.414], [1.261, 5.362, -9.413], [3.78, 5.362, -9.417], [2.521, 2.648, -9.416], [0.003, 2.649, -9.412], [3.781, 1.797, -9.417], [0.001, 0.004, -8.188], [3.776, 8.007, -8.188], [0.003, 7.127, -8.188], [1.263, 8.009, -8.188], [2.52, 0.006, -8.189], [2.518, 7.122, -8.184], [1.26, 0.888, -8.189], [3.78, 4.449, -8.187], [1.262, 4.449, -8.185], [2.521, 3.564, -8.188], [3.779, 0.89, -8.186], [0.002, 3.564, -8.185], [0.002, 9.797, -6.924], [2.52, 9.795, -6.926], [3.78, 8.904, -6.928], [2.519, 2.671, -6.926], [1.26, 8.904, -6.927], [2.52, 6.231, -6.921], [1.259, 5.341, -6.924], [0.0, 6.234, -6.926], [1.261, 1.778, -6.924], [0.002, 2.67, -6.925], [3.779, 5.339, -6.923], [3.778, 1.779, -6.922], [3.778, 8.014, -5.67], [2.518, 10.684, -5.666], [3.777, 4.449, -5.666], [1.26, 8.014, -5.669], [1.261, 4.45, -5.667], [0.001, 3.56, -5.667], [2.519, 7.123, -5.665], [0.001, 0.003, -5.664], [1.26, 0.893, -5.664], [3.777, 0.892, -5.663], [0.001, 7.122, -5.667], [2.519, 3.558, -5.666], [3.777, 8.901, -4.408], [3.777, 5.34, -4.407], [1.259, 5.339, -4.408], [3.778, 1.781, -4.404], [2.518, 9.793, -4.408], [0.001, 9.793, -4.408], [1.259, 1.782, -4.405], [1.26, 8.9, -4.408], [2.518, 2.671, -4.406], [0.001, 6.232, -4.407], [2.518, 6.232, -4.408], [0.0, 2.672, -4.407], [0.0, 7.121, -3.147], [3.777, 4.451, -3.147], [0.0, 0.0, -3.147], [3.777, 8.011, -3.147], [0.0, 3.561, -3.147], [3.777, 0.89, -3.147], [2.518, 7.121, -3.147], [1.259, 4.451, -3.147], [2.518, 0.0, -3.147], [1.259, 8.011, -3.147], [2.518, 3.561, -3.147], [1.259, 0.89, -3.147], [1.259, 8.902, -1.888], [0.0, 6.231, -1.888], [1.259, 1.78, -1.888], [0.0, 9.792, -1.888], [1.259, 5.341, -1.888], [0.0, 2.67, -1.888], [3.777, 8.902, -1.888], [2.518, 6.231, -1.888], [3.777, 1.78, -1.888], [2.518, 9.792, -1.888], [3.777, 5.341, -1.888], [2.518, 2.67, -1.888], [2.518, 0.0, -0.629], [1.259, 8.011, -0.629], [2.518, 3.561, -0.629], [1.259, 0.89, -0.629], [2.518, 7.121, -0.629], [1.259, 4.451, -0.629], [0.0, 0.0, -0.629], [3.777, 8.011, -0.629], [0.0, 3.561, -0.629], [3.777, 0.89, -0.629], [0.0, 7.121, -0.629], [3.777, 4.451, -0.629], [3.777, 1.78, 0.629], [2.518, 9.792, 0.629], [3.777, 5.341, 0.629], [2.518, 2.67, 0.629], [3.777, 8.902, 0.629], [2.518, 6.231, 0.629], [1.259, 1.78, 0.629], [0.0, 9.792, 0.629], [1.259, 5.341, 0.629], [0.0, 2.67, 0.629], [1.259, 8.902, 0.629], [0.0, 6.231, 0.629], [0.0, 3.561, 1.888], [3.777, 0.89, 1.888], [0.0, 7.121, 1.888], [3.777, 4.451, 1.888], [0.0, 0.0, 1.888], [3.777, 8.011, 1.888], [2.518, 3.561, 1.888], [1.259, 0.89, 1.888], [2.518, 7.121, 1.888], [1.259, 4.451, 1.888], [2.518, 0.0, 1.888], [1.259, 8.011, 1.888], [1.259, 5.341, 3.147], [0.0, 2.67, 3.147], [1.259, 8.902, 3.147], [0.0, 6.231, 3.147], [1.259, 1.78, 3.147], [0.0, 9.792, 3.147], [3.777, 5.341, 3.147], [2.518, 2.67, 3.147], [3.777, 8.902, 3.147], [2.518, 6.231, 3.147], [3.777, 1.78, 3.147], [2.518, 9.792, 3.147], [2.518, 0.0, 4.406], [5.035, 7.122, 4.406], [-0.0, 3.56, 4.406], [1.259, 8.011, 4.405], [2.518, 3.56, 4.406], [3.776, 8.012, 4.406], [1.259, 0.891, 4.406], [3.776, 4.451, 4.406], [2.518, 7.12, 4.406], [5.036, 0.0, 4.406], [3.776, 0.891, 4.406], [1.259, 4.45, 4.406], [-0.0, 2.672, 5.665], [5.035, 6.232, 5.664], [1.26, 8.899, 5.664], [2.517, 9.792, 5.664], [2.517, 2.671, 5.665], [2.518, 6.231, 5.665], [1.258, 1.779, 5.666], [0.001, 9.791, 5.664], [3.776, 8.9, 5.666], [3.776, 1.78, 5.665], [3.776, 5.339, 5.665], [1.258, 5.34, 5.665], [-0.0, 3.565, 6.926], [0.0, 7.121, 6.927], [1.259, 8.007, 6.925], [2.518, 7.122, 6.927], [3.776, 4.448, 6.928], [3.777, 8.006, 6.927], [-0.0, 0.001, 6.926], [1.259, 4.448, 6.929], [1.259, 0.885, 6.925], [3.777, 0.886, 6.928], [2.519, 10.683, 6.927], [2.518, 3.563, 6.927], [-0.001, 6.212, 8.158], [1.259, 5.363, 8.159], [1.259, 1.8, 8.152], [0.002, 9.77, 8.154], [-0.0, 2.652, 8.154], [3.776, 8.921, 8.156], [2.519, 2.651, 8.157], [3.777, 5.359, 8.158], [2.519, 6.211, 8.156], [2.516, 9.772, 8.157], [1.26, 8.918, 8.153], [3.778, 1.8, 8.157], [-0.004, 6.8, 9.083], [0.004, 10.357, 9.081], [1.258, 1.211, 9.077], [2.523, 3.241, 9.082], [2.52, 6.799, 9.082], [5.034, 3.24, 9.08], [1.262, 8.33, 9.082], [2.517, 10.361, 9.082], [3.775, 4.774, 9.085], [3.777, 8.334, 9.084], [1.256, 4.77, 9.089], [3.778, 1.213, 9.087], [1.411, 5.082, 11.582], [1.635, 7.754, 11.584], [1.407, 10.424, 11.587], [1.64, 2.413, 11.59], [4.038, 1.076, 11.763], [4.04, 9.087, 11.768], [4.043, 6.419, 11.77], [4.042, 3.749, 11.766], [0.283, 5.082, 13.636], [0.28, 10.425, 13.637], [2.762, 2.413, 13.638], [2.764, 7.753, 13.636], [2.796, 10.424, 13.653], [0.251, 7.753, 13.653], [0.248, 2.411, 13.652], [2.794, 5.082, 13.652], [4.04, 9.088, 15.598], [1.523, 6.418, 15.59], [4.04, 3.748, 15.597], [1.522, 1.077, 15.59], [4.04, 6.418, 15.597], [1.522, 3.747, 15.589], [4.04, 1.077, 15.599], [1.522, 9.088, 15.59], [2.781, 7.753, 17.518], [0.264, 5.083, 17.518], [2.781, 2.413, 17.519], [0.263, 10.423, 17.519], [0.263, 7.753, 17.518], [2.782, 5.082, 17.518], [0.264, 2.412, 17.519], [2.781, 10.424, 17.519], [4.04, 9.088, 19.446], [1.522, 6.418, 19.437], [4.04, 3.747, 19.447], [1.522, 1.077, 19.44], [4.04, 6.417, 19.446], [1.522, 3.747, 19.438], [4.04, 1.077, 19.448], [1.522, 9.089, 19.438]]}}], "notes_on_the_results": {"notes": ["at hole barriers under 0.59 eV the Fermi level is inside r²SCAN's own valence band, whose holes may hold the barrier up", "the search could add or remove atoms at the chemical potentials given, as if from a reservoir, and the interface energy includes what that gained; had the two crystals been their only source, with pure elements left over, the same cells would give 1.71 J/m², or less if those elements reacted in turn"]}, "run_times": ["structure search with the learned potential PET-MAD, 4 runs (180 to 270 atoms): 1,241 to 1,839 s each on 16 vCPUs (AMD EPYC, Intel Xeon).", "r²SCAN relaxation in our DFT code, 2 runs (260 atoms): 582 to 789 s each on 16 vCPUs (Intel Xeon).", "r²SCAN single point in our DFT code, 2 runs (260 atoms): 2,576 to 3,295 s each on 16 vCPUs (Intel Xeon)."]}